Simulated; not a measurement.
{"series": "The resistivity of foreign atoms between the sites of ScAl", "what_changes": "the foreign element", "about": "These values are gathered from the members' own records, and the series may have further members that aren't given here. A pair of members is compared in the methods that have both. The methods disagree on it if two put it in opposite orders, each by more than any stated margin, and it's otherwise too close to tell if one is within that margin. Signs are counted likewise. A percentage is null where the mean size is within the margin. Agreement between methods doesn't show that they're right.", "quantities": [{"quantity": "the added resistivity in the dilute limit, in µΩ·cm per at.%, as a mean over directions", "methods_and_checks": ["The cold residual resistivity of a lone relaxed defect, by plane-wave PAW DFT, with no spin–orbit coupling. This method passed its lab check on elemental metals. The main method differed from the measured residual resistivities of 67 solutes and vacancies, in 12 elemental metals, by 30% on average, where our limit for passing is 35%. The 6 vacancies were off by a factor of 1.6 on average (5 too high), and the 12 solutes in cobalt by a factor of 1.6 on average (11 too low). The worst was a magnetic solute, too low by a factor of 4.9 in r²SCAN, but within a quarter in three other functionals. The main method differed from 6 less certain values, among them Ru's only two, by a factor of 2.3 on average. We found no measurement for Rh, Ir or a compound."], "members": [{"member": "O", "r²SCAN": 9.85, "PBEsol": 10.7, "RPBE": 9.93, "LAK": 9.47}, {"member": "Cl", "r²SCAN": 20.9, "PBEsol": 22.7, "RPBE": 20.2, "LAK": 19.9}], "agreement": {"margin": 0.1, "all methods": {"on_each_member's_sign": {"agree": 2, "disagree": 0}, "on_each_pair's_order": {"agree": 1, "disagree": 0}}, "PBEsol against r²SCAN": {"on_each_member's_sign": {"agree": 2, "disagree": 0}, "on_each_pair's_order": {"agree": 1, "disagree": 0}, "mean_difference": 1.33, "mean_absolute_difference_as_percent_of_the_mean_size": 8.6, "mean_absolute_difference_in_changes_between_members_as_percent_of_their_mean_size": 8.6}, "RPBE against r²SCAN": {"on_each_member's_sign": {"agree": 2, "disagree": 0}, "on_each_pair's_order": {"agree": 1, "disagree": 0}, "mean_difference": -0.31, "mean_absolute_difference_as_percent_of_the_mean_size": 2.5, "mean_absolute_difference_in_changes_between_members_as_percent_of_their_mean_size": 7.1}, "LAK against r²SCAN": {"on_each_member's_sign": {"agree": 2, "disagree": 0}, "on_each_pair's_order": {"agree": 1, "disagree": 0}, "mean_difference": -0.69, "mean_absolute_difference_as_percent_of_the_mean_size": 4.5, "mean_absolute_difference_in_changes_between_members_as_percent_of_their_mean_size": 5.6}}}]}